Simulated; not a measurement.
{"formula": "CaN2F2", "space_group": "C2/m", "property": "effective masses", "method": {"name": "r²SCAN+rVV10 without spin–orbit coupling or phonons, as the bare bands' conductivity masses, averaged over each edge's carriers at 300 K", "program": "The DFT code and BoltzTraP2 26.3.1"}, "notes": ["The layers lie in the ab plane.", "A carrier's mass is the harmonic mean over directions.", "The distance to the next band is the least at one k-point, among the states within 0.1 eV of the edge.", "Coordinates of k are in the reciprocal axes of the conventional cell.", "The remaining notes are on the crystal's structure and ground state.", "The gap in r²SCAN+rVV10 is typically 20 to 30% too narrow, by our tests."], "caution": "Some of these results are doubtful; see the notes after them.", "values": {"electron_mass_mₑ": 3.8, "electron_masses_by_direction_mₑ": {"along b": 1.5, "at 7° from a": 11, "at 7° from the normal to the ab plane": 32}, "electron_mass_within_layers_mₑ": 2.7, "electron_density_of_states_mass_mₑ": 8.7, "effective_density_of_conduction_states_at_300_K_per_cm3": 6.5e+20, "conduction_bottom_at": "zone-boundary point k = (0.5, 0.5, −0.5)", "distance_to_the_next_conduction_band_eV": 0.43, "hole_mass_mₑ": 15, "hole_masses_by_direction_mₑ": {"at 18° from the normal to the bc plane": 12, "along b": 15, "at 18° from c": 18}, "hole_mass_within_layers_mₑ": 14, "hole_density_of_states_mass_mₑ": 26, "effective_density_of_valence_states_at_300_K_per_cm3": 3.3e+21, "valence_top_at": "near k = (0.44, 0.11, 0.27)", "distance_to_the_next_valence_band_eV": 0.09}, "structure": {"cell": {"a": 6.192, "b": 3.591, "c": 7.591, "beta": 99.43}, "sites": [["Ca", "2a", 0, 0, 0], ["N", "4i", 0.4417, 0, 0.4375], ["F", "4i", 0.3088, 0, 0.8754]], "relaxed_in": "r²SCAN+rVV10", "starting_structure": "a calculated one from the Alexandria database"}, "ground_state": {"method": "r²SCAN+rVV10", "program": "dft", "energy_above_hull_meV_per_atom": 123, "magnetic_order": "none"}, "notes_on_the_results": {"on_the_method": {"known_error": "We have no test on bands as narrow as its electrons' and holes', whose masses depend strongly on the functional, and whose real carriers often hop as small polarons."}}, "run_times": {"this_property": ["r²SCAN+rVV10 single point with band energies, 5 runs (5 atoms, 128 k-points): from 5 s (bands at 1 k-point) to 12 s (bands at 320 k-points) on 4 vCPUs (AMD EPYC), summing to 45 s.", "BoltzTraP2, band interpolation and Boltzmann transport (5 atoms, 5 bands, 459 irreducible k-points): 9 s on 4 vCPUs (AMD EPYC).", "Together these used 3.6 vCPU-minutes."]}}